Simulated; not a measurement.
{"formula": "Co2RuInN", "space_group": "P4/mmm", "property": "Bader charges", "method": {"name": "r²SCAN, with Bader's analysis of the density", "program": "our DFT code", "known_error": "In our tests on over 100 crystals, our DFT code's and VASP's mean charges of an element differed by 0.01 e in the median, and by about 0.3 e at most, in perchlorates, where our DFT code's match a calculation with all the electrons."}, "notes": ["A Bader charge is not an oxidation state: in a salt it's usually smaller, and in an alloy it also counts how the atoms share the space.", "Our own script averages the atoms' charges, and gives any maximum of the density on a bond between two like atoms of a non-metal or metalloid to those atoms.", "Electrons between the atoms, as in an electride, count as an atom's unless the density has a maximum there.", "The remaining notes are on the crystal's structure and ground state.", "r²SCAN can give a metal moments that are too large, or that the real one lacks, and can choose the wrong order.", "r²SCAN puts the magnetic metals Cr, Fe and Co too low in energy beside many of their compounds, so this crystal's energy above the hull may be too high."], "caution": "The crystal's structure or ground state is in some doubt; see the notes after the results.", "structure": {"cell": {"a": 3.863, "c": 4.06}, "sites": [["Co", "2e", 0, 0.5, 0.5], ["Ru", "1a", 0, 0, 0], ["In", "1c", 0.5, 0.5, 0], ["N", "1b", 0, 0, 0.5]], "relaxed_in": "r²SCAN", "starting_structure": "a calculated one from the Alexandria database"}, "values": {"mean_charges_e": {"Co": 0.38, "Ru": 0.01, "In": 0.52, "N": -1.29}, "mean_basin_volumes_Å3": {"Co": 11.0, "Ru": 15.2, "In": 15.4, "N": 8.0}}, "ground_state": {"method": "r²SCAN", "program": "our DFT code", "energy_above_hull_meV_per_atom": 116, "magnetic_order": "ferrimagnetic", "kind_of_order_is_decided_in_this_method": false}, "notes_on_the_results": {"notes": ["The remaining notes are on the crystal's structure and ground state.", "In its magnetic order, a distortion shifts atoms by up to 0.06 Å, which is averaged out in the structure that is given."]}, "run_times": {"this_property": ["Our DFT code, r²SCAN single point with Bader charges (20 atoms, 392 k-points, spin-polarised): 16 min on 16 vCPUs (AMD EPYC)."]}}